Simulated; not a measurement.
{"formula": "Ba6Sb2PCl3", "space_group": "C2/m", "property": "orbital make-up of the electronic states", "method": {"name": "r²SCAN+rVV10, with Löwdin's projections of the states", "program": "our DFT code", "known_error": "In our tests on 61 crystals, our DFT code and VASP agreed within 0.05 eV on a centre and 1 point on a share nine times in ten, but another choice of orbitals often changes a share by 10 to 60% of itself, and typically moves a centre by 0.1 eV, or by 0.3 for an early metal's d and 0.7 for a metal's p."}, "notes": ["Our DFT code projects the states on free atoms' orbitals, made orthogonal by Löwdin's method, and our own script averages over energy, so counts and shares are approximate.", "A shell's centre is the mean energy of the middle 80% of its filled states, over all its element's atoms, and its marks are the means around their 10% and 90% points. Its count includes its share of the bonds, so a formally empty shell has one too.", "Energies are from the valence-band top, and states are counted down to −17 eV. A shell may have gaps between its marks, so its centre is a mean and needn't be a level. Weight in a distant band can pull a mark far out, and the centre too.", "The shares of the highest filled and the lowest empty state are means over any states that are degenerate with them. Those within 0.3 eV can differ, since a flatter band nearby can outweigh that state.", "The rest of the states lies in shells that aren't named, such as most elements' outer s, or in no orbital, as between the atoms. Most metals' empty p shells aren't projected on, so their neighbours' counts and shares take in part of that weight.", "The empty d shell of Ba is projected on for the shares, and not for the counts.", "The d shell of Ba is wide enough to take in part of the neighbours' states, so its weight in the filled states can be too high.", "These states are calculated without spin–orbit coupling, which would split Ba 5p and Sb 5p.", "The remaining notes are on the crystal's structure and ground state.", "Without spin–orbit coupling, a narrow gap in r²SCAN+rVV10 of a compound of Sb, Te, Hg or Tl can be too wide as well as too narrow."], "structure": {"cell": {"a": 8.433, "b": 14.608, "c": 7.88, "beta": 110.92}, "sites": [["Ba", "4i", 0.2377, 0, 0.7639], ["Ba", "8j", 0.2393, 0.1585, 0.2423], ["Sb", "4g", 0, 0.3325, 0], ["P", "2a", 0, 0, 0], ["Cl", "2d", 0, 0.5, 0.5], ["Cl", "4h", 0, 0.1643, 0.5]], "relaxed_in": "r²SCAN+rVV10", "starting_structure": "a calculated one from the Alexandria database"}, "values": {"filled_shells": {"Ba 5p": {"electrons_per_atom": 6.0, "centre_eV": -13.23, "lower_mark_eV": -13.4, "upper_mark_eV": -13.1}, "Sb 5s": {"electrons_per_atom": 1.8, "centre_eV": -7.3, "lower_mark_eV": -8.0, "upper_mark_eV": -7.2}, "Sb 5p": {"electrons_per_atom": 5.0, "centre_eV": -0.46, "lower_mark_eV": -1.2, "upper_mark_eV": -0.1}, "P 3p": {"electrons_per_atom": 5.0, "centre_eV": -0.72, "lower_mark_eV": -1.1, "upper_mark_eV": -0.3}, "Cl 3p": {"electrons_per_atom": 5.8, "centre_eV": -4.78, "lower_mark_eV": -4.9, "upper_mark_eV": -4.6}}, "shares_within_0.3_eV_of_the_valence_band_top_percent": {"Sb 5p": 60, "Ba 5d": 29, "P 3p": 6, "Cl 3p": 1, "the rest": 4}, "shares_within_0.3_eV_of_the_conduction_band_bottom_percent": {"Ba 5d": 94, "Sb 5p": 1, "Cl 3p": 1, "P 3p": 1, "the rest": 4}, "shares_of_the_highest_filled_state_percent": {"Sb 5p": 68, "Ba 5d": 28, "Cl 3p": 1, "the rest": 3}, "shares_of_the_lowest_empty_state_percent": {"Ba 5d": 97, "the rest": 3}}, "ground_state": {"method": "r²SCAN+rVV10", "program": "our DFT code", "energy_above_hull_meV_per_atom": 59, "magnetic_order": "none"}, "notes_on_the_results": {"notes": ["The highest energy at which Ba 5p holds most of the states is −13.05 eV, and the next band begins 5.00 eV above that."]}, "run_times": {"this_property": ["Our DFT code, r²SCAN+rVV10 single point with density of states, 2 runs (12 atoms, 4×4×4 k-mesh, 8×8×8 k-mesh for the density of states): 74 to 87 s each on 16 vCPUs (Intel Xeon).", "Of these, the runs added for the analysis of the shells (methods run: r²SCAN+rVV10) used 20 vCPU-minutes.", "Of these, the runs added for the analysis of the band edges (methods run: r²SCAN+rVV10) used 23 vCPU-minutes.", "A calculation may also rest on runs that weren't added for it."]}}